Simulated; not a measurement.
{"formula": "YMg3Rh8", "space_group": "R3m", "property": "optical response and colour of a metal", "method": {"name": "r²SCAN", "program": "dft", "known_error": "In our tests on 21 metals, its reflectance near 633 nm missed the measured one by 4 percentage points in the median, but by 19 to 28 in copper, TiN and AuAl₂, and in an earlier test by 38 in VN."}, "notes": ["The spectrum is that of independent particles, without local fields or spin–orbit coupling. The free electrons' damping isn't calculated, but taken as 0.1 eV. The transitions between bands are smeared by 0.1 eV, and their lifetimes, which would smooth peaks and dips, are left out.", "A reflectance is a flat surface's at normal incidence, and the colour is that of its mirror reflection in daylight. They and ε are means over polarisations. The film is free-standing and has that mean ε, and the sunlight is AM1.5G. The sphere is far smaller than the wavelength, and a value for a range is a mean over photon energy.", "The lowest plasmon is taken as the first energy at which ε₁ rises through zero with an ε₂ under 2, or under 5 if that zero is sharp. The strongest peak of energy loss can lie far higher. Over 8 eV ε₁ often grazes zero, so the plasmon can be many eV wide, and another zero could have counted. Its energy hasn't been tested against measurement."], "values": {"unscreened_plasma_energy_of_free_electrons_eV": 4.75, "least_unscreened_plasma_energy_over_polarisations_eV": 4.59, "polarisation_of_plasmon_and_onset": "none, as they are those of the mean ε", "lowest_plasmon_eV": 9.41, "interband_onset_eV": null, "reflectance_percent": {"450 nm": 65, "550 nm": 71, "633 nm": 72, "650 nm": 73}, "permittivity_at_633_nm": {"ε1": -17, "ε2": 24}, "interband_ε2": {"0.5 eV": 68, "0.75 eV": 60, "1 eV": 61, "1.25 eV": 48, "1.5 eV": 55, "2 eV": 23, "3 eV": 11, "5 eV": 6.8}, "plasmonic_quality_−ε1/ε2_at_633_nm": 0.72, "colour_CIELAB": {"L*": 87, "a*": 0, "b*": 4, "C*": 4}, "sunlight_absorbed_by_an_opaque_piece_percent": 29, "daylight_through_a_10_nm_film_percent": 19, "width_of_hyperbolic_range_eV": 0.0, "absorption_of_a_small_sphere_in_water_um2_per_um3": {"400 to 700 nm": 14, "700 to 1350 nm": 2.7}, "mean_interband_ε2_from_800_to_2500_nm": 57}, "structure": {"cell": {"a": 5.169, "c": 25.343}, "sites": [["Y", "3a", 0, 0, 0], ["Mg", "3a", 0, 0, 0.1286], ["Mg", "3a", 0, 0, 0.4984], ["Mg", "3a", 0, 0, 0.6186], ["Rh", "3a", 0, 0, 0.3121], ["Rh", "3a", 0, 0, 0.8125], ["Rh", "9b", 0.1664, 0.8336, 0.3968], ["Rh", "9b", 0.1675, 0.8325, 0.8947]], "relaxed_in": "r²SCAN", "starting_structure": "a calculated one from the Alexandria database"}, "ground_state": {"method": "r²SCAN", "program": "dft", "energy_above_hull_meV_per_atom": 40, "magnetic_order": "none"}, "notes_on_the_results": {"notes": ["The free electrons' plasma energy is 4.75 eV (4.8 across c and 4.6 along c). With the transitions between bands, the lowest plasmon lies at 9.41 eV, where the mean ε₁ rises through zero and ε₂, with the free electrons' part, is 1.6.", "The mean ε₂ of the transitions between bands is already over 1 at 0.3 eV, the lowest energy that is looked at, so no onset is given. A clear window, in which it stays under 1 just above the plasmon, is looked for only where the plasmon lies under 5 eV.", "The absorption of a small sphere of it in water has no strong, clear peak between 0.5 and 5 eV, but rises to 79 μm² per μm³ by 5 eV. The sphere's plasmon needs ε₁ near −3.5 and a small ε₂."]}, "run_times": {"this_property": ["r²SCAN single point with independent-particle optics (12 atoms, 338 k-points, 169-point k-mesh for the optics, 195 bands, k·p interpolation between the k-points): 79 s on 4 vCPUs (AMD EPYC)."]}}